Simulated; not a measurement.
{"property": "core-level binding energies and their shifts (XPS)", "surface": "hydroxylated monoclinic ZrO₂(-111), with 4.5 bridging OH per nm²", "species": "C4F6 (hexafluorobutadiene), adsorbed whole. 1 of its C is bonded to 1 Zr of the surface; 1 of its C is bonded to 1 O of the surface; 1 of its F is bonded to 1 Zr of the surface. It accepts 2 hydrogen bonds.", "structure_from": "r²SCAN+rVV10 in our DFT code relaxed it, after a search with a learned potential. It's the lowest structure found in which the adsorbate stays whole, and its reactions, which may lead lower, weren't searched for. In that functional it lies at -1.37 eV from the clean slab and the free adsorbate.", "series": ["Core levels after adsorption of the fluorocarbons on hydroxylated monoclinic ZrO₂(-111), with 4.5 bridging OH per nm², changing the carbon frame", "Core levels after adsorption of C4F6 on hydroxylated crystalline oxides, changing the oxide", "Core levels after adsorption of C4F6 on monoclinic ZrO₂(-111), changing how the surface is ended"], "slab": "The slab was cut from the bulk crystal, with 3 trilayers, of which the lowest is held. Water was split on it, at places that were sought with the learned potential PET-MAD and ranked in r²SCAN+rVV10. Its back has the same ending, which is held too. Here its cell has 12 H, 78 O, 36 Zr, 6 F and 4 C in all, on 1.33 nm², which makes 0.75 of the added species per nm². Every OH bridges two Zr, whereas half of those on the like face of HfO₂ are terminal, so the two differ in their sites as well as their cation.", "definition": "A binding energy is the energy that takes one electron out of that atom's core shell, with the other electrons relaxed and the nuclei held, as in the main line of an X-ray photoelectron spectrum (XPS). It counts from the clean face's vacuum level, with the substrate's own lines held where they are on the clean face, as spectra are aligned in practice. A measured spectrum counts from the sample's Fermi level, and so lies several eV lower, so it's the distances between the lines here, the substrate's included, that compare with one. A shift is this line less the other, so that a positive one is a higher binding energy. Its initial-state part is the change in the depth of the shell's Kohn–Sham level without a hole, and its final-state part is the rest, which is negative where the hole is better screened. Satellites, multiplets and vibrations are left out.", "method": "Plane-wave PAW DFT in VASP 6.6.1, in r²SCAN, HSE06 and PBEsol, all on that one structure, with a cutoff of 450 eV, real-space projectors, Gaussian smearing of 0.05 eV, the Γ point, and the Coulomb kernel cut off across the vacuum. The PAW files are H, O, Zr_sv, F and C. Each energy is the difference of two self-consistent total energies, with and without the hole (ΔSCF). The hole is spherical and has no spin, and the rest of the core is frozen. The runs have no spin. The electron leaves the slab. Our own classical correction turns the thin slab, with a hole in every cell, into a thick solid with one hole. It treats the hole as a charge in a layered dielectric (after Komsa and Pasquarello, Phys. Rev. Lett. 110, 095505, 2013), whose permittivity is the slab's own answer to a field in r²SCAN. With a hole the bands' fillings are held, with few or no empty bands, so VASP's warnings of too few bands and of their order are expected. The energy is minimised until a step gains under 3 meV, or for at most 16 steps (twice, if those still gain over 30), in PBEsol from the ground state's orbitals, and then in each other functional from the last one's. That aims at the state which grows out of the ground state, though where the hole pulls an empty level down, electrons can drift into it. Charges are Bader's, from critic2, and count the hole's own. They're only a rough guide to a shift, since a hole makes its atom's basin swell, and the border between two atoms of one element moves easily. So a species' gain of Bader electrons overstates what the hole draws from the slab, most of all where its atom is bonded to the surface. A bond here is a distance within about 0.4 Å of the sum of two covalent radii.", "scale": "The calculation gives only differences, so each functional is made to match one measured line of each element, which no shift depends on: F 1s at 694.31 eV in HF gas (as given by Beach, 1985); C 1s at 290.84 eV in CH4 gas (as given by Wang and Chong, 2025); Zr 3d5/2 at 178.8 eV from the Fermi level in zirconium (as given by the X-Ray Data Booklet), with HSE06 made to match r²SCAN on ZrCl4 gas instead; O 1s at 539.9 eV in H2O gas (as given by Ozaki et al., 2016). ", "known_errors": "Our lab check was on OH, water and small molecules on oxides, half of them on TiO₂. r²SCAN missed 14 measured shifts between two lines of one element in one sample by 0.30 eV on average, or 11% of their mean size (HSE06 by 0.31 eV and PBEsol by 0.29 eV), and by 1.1 at most, and had the right sign in 14 of the 14 of 0.2 eV or more. It missed 4 distances between lines of unlike elements by 0.34 eV on average, or 0.16% (HSE06 by 0.26 eV and PBEsol by 0.53 eV), and by 0.5 at most. That met our own marks. It had no case like this one, with such a species on this sort of substrate, so these values' errors may be larger. A transition metal's own line in a compound is less sure: r²SCAN missed 6 measured shifts of Ti, Cr, Fe and Co between gases by 0.45 eV on average, or 18% (HSE06 by 0.30 eV). The scale of Zr is set in a metallic crystal, and carries over to other materials less well. On such scales r²SCAN's binding energies of gases were off from measurements by -0.1 to +0.1 eV for Sn, -1.2 to -0.3 eV for Ti, -1.1 to -0.3 eV for Cr, +0.3 to +0.4 eV for Fe and +0.2 to +0.9 eV for Co (at most 0.3%), and no other element was tested. A distance between such a line and another element's has that error too, and shifts between like compounds should be surer. On the molecules by which we chose the PAW files, r²SCAN's shifts differed on average from those of all-electron PySCF, whose whole core relaxes, by 0.03 eV for F (3%; 8 molecules; 0.01 eV in the final-state part alone), 0.05 eV for C (1%; 10 molecules; 0.03 eV in the final-state part alone), 0.05 eV for Zr (2%; 4 molecules; 0.05 eV in the final-state part alone) and 0.03 eV for O (2%; 8 molecules; 0.05 eV in the final-state part alone). In tests on a few insulators and semiconductors, a line moved by 0.03 eV on average and 0.16 at most with the holes twice as far apart, at the same coverage (21 holes, in PBEsol); by 0.03 eV on average and 0.10 at most with a thicker slab (9 holes, in PBEsol); by 0.01 eV on average and 0.08 at most with a finer k-mesh (15 holes, in PBEsol); by 0.03 eV on average and 0.13 at most with a cutoff of 600 eV and exact projectors (9 holes, in r²SCAN). Between our thin slabs of one compound, the distance of the substrate's own lines from each other varies by up to about 0.4 eV (0.7 in SrTiO₃). No shift of a surface species from a free molecule was checked against measurements, and such a one also has the error of the face's vacuum level. The lines are for this coverage, and include the field of the species in the other cells. In three PBEsol tests outside metals, a quarter of the coverage moved a line by 0.14 to 0.37 eV, or 14 to 27% of the species' change to the vacuum level. A line also depends on its structure: bonds 0.02 Å shorter moved one molecule's Hf 4f by 0.22 eV.", "substrate": {"about": "Its own lines are of a hole on one atom near the clean slab's middle, which is only 5 Å under its outermost atoms, moved by their initial-state shifts to the mean of that element's atoms there.", "binding_energy_eV": {"Zr 3d5/2": {"r²SCAN": 186.1, "HSE06": 186.12, "PBEsol": 185.78}, "O 1s": {"r²SCAN": 534.66, "HSE06": 534.63, "PBEsol": 534.83}}, "standard_deviation_of_those_atoms'_levels_in_r²SCAN_eV": {"Zr": 0.05, "O": 0.22}, "electronic_permittivity_in_the_slab's_middle_in_r²SCAN": 4.9, "change_of_the_vacuum_level_from_the_clean_face's_in_r²SCAN_eV": 0.48}, "lines": [{"line": "F 1s", "atom": "F1", "which_is": "F in C4F6, bonded to C, and to Zr of the surface", "atoms_like_it_with_itself": 1, "bond_lengths_ang": {"C": [1.46], "surface Zr": [2.39]}, "height_over_the_clean_face's_outermost_heavy_atom_ang": 0.9, "binding_energy_eV": {"r²SCAN": 691.41, "HSE06": 691.43, "PBEsol": 691.38}, "shifts": [{"from": "free C4F6's F bonded to C (the one at 694.79 eV in r²SCAN, 1.31 Å from its heavy neighbour)", "eV": {"r²SCAN": -3.38, "HSE06": -3.42, "PBEsol": -3.39}, "initial-state_part_in_r²SCAN_eV": -1.4, "final-state_part_in_r²SCAN_eV": -1.98}], "in_r²SCAN": {"bader_charge_without_and_with_the_hole_e": [-0.66, 0.02], "species'_gain_of_bader_electrons_with_the_hole": 0.25, "correction_for_the_hole's_images_already_included_eV": 2.54}}, {"line": "C 1s", "atom": "C2", "which_is": "C in C4F6, bonded to 2 F and C, and to O of the surface", "atoms_like_it_with_itself": 1, "bond_lengths_ang": {"F": [1.36, 1.46], "C": [1.51], "surface O": [1.34]}, "height_over_the_clean_face's_outermost_heavy_atom_ang": 0.6, "binding_energy_eV": {"r²SCAN": 295.54, "HSE06": 295.87, "PBEsol": 295.34}, "shifts": [{"from": "free C4F6's C bonded to 2 F and C", "eV": {"r²SCAN": -0.55, "HSE06": -0.4, "PBEsol": -0.62}, "initial-state_part_in_r²SCAN_eV": 0.47, "final-state_part_in_r²SCAN_eV": -1.02}], "in_r²SCAN": {"bader_charge_without_and_with_the_hole_e": [1.67, 0.63], "species'_gain_of_bader_electrons_with_the_hole": 0.81, "correction_for_the_hole's_images_already_included_eV": 2.54}}, {"line": "C 1s", "atom": "C3", "which_is": "C in C4F6, bonded to 2 C and F, and to Zr of the surface", "atoms_like_it_with_itself": 1, "bond_lengths_ang": {"C": [1.44, 1.51], "F": [1.46], "surface Zr": [2.42]}, "height_over_the_clean_face's_outermost_heavy_atom_ang": 0.8, "binding_energy_eV": {"r²SCAN": 290.51, "HSE06": 290.69, "PBEsol": 290.57}, "shifts": [{"from": "free C4F6's C bonded to 2 C and F", "eV": {"r²SCAN": -3.65, "HSE06": -3.64, "PBEsol": -3.53}, "initial-state_part_in_r²SCAN_eV": -1.97, "final-state_part_in_r²SCAN_eV": -1.68}], "in_r²SCAN": {"bader_charge_without_and_with_the_hole_e": [0.29, -0.52], "species'_gain_of_bader_electrons_with_the_hole": 0.3, "correction_for_the_hole's_images_already_included_eV": 2.59}}, {"line": "F 1s", "atom": "F4", "which_is": "F in C4F6, bonded to C", "atoms_like_it_with_itself": 3, "bond_lengths_ang": {"C": [1.39]}, "hydrogen_bonds": ["accepted from O, 2.11 Å from the H"], "height_over_the_clean_face's_outermost_heavy_atom_ang": 1.0, "doubt": "Its energy was slow to settle, probably as electrons drifted into a level that the hole pulls down. So every functional's value may include some or all of that transfer, and a measured line may be split, or lie higher. ", "binding_energy_eV": {"r²SCAN": 691.47, "HSE06": 691.48, "PBEsol": 691.41}, "shifts": [{"from": "free C4F6's F bonded to C (the mean of 3 such atoms, at 694.06 eV in r²SCAN, which lie from 693.71 to 694.76)", "eV": {"r²SCAN": -2.6, "HSE06": -2.63, "PBEsol": -2.64}, "initial-state_part_in_r²SCAN_eV": -0.96, "final-state_part_in_r²SCAN_eV": -1.64}], "in_r²SCAN": {"bader_charge_without_and_with_the_hole_e": [-0.68, 0.02], "species'_gain_of_bader_electrons_with_the_hole": 0.15, "range_of_the_like_atoms'_initial-state_shifts_from_this_one_eV": [-0.77, 0.02], "correction_for_the_hole's_images_already_included_eV": 2.65}}, {"line": "F 1s", "atom": "F5", "which_is": "F in C4F6, bonded to C", "atoms_like_it_with_itself": 2, "bond_lengths_ang": {"C": [1.31]}, "height_over_the_clean_face's_outermost_heavy_atom_ang": 3.5, "binding_energy_eV": {"r²SCAN": 693.08, "HSE06": 693.09, "PBEsol": 693.03}, "shifts": [{"from": "free C4F6's F bonded to C (the mean of 2 such atoms, at 694.78 eV in r²SCAN)", "eV": {"r²SCAN": -1.7, "HSE06": -1.74, "PBEsol": -1.73}, "initial-state_part_in_r²SCAN_eV": -0.72, "final-state_part_in_r²SCAN_eV": -0.98}], "in_r²SCAN": {"bader_charge_without_and_with_the_hole_e": [-0.66, 0.07], "species'_gain_of_bader_electrons_with_the_hole": 0.17, "correction_for_the_hole's_images_already_included_eV": 2.93}}, {"line": "C 1s", "atom": "C6", "which_is": "C in C4F6, bonded to 2 C and F", "atoms_like_it_with_itself": 1, "bond_lengths_ang": {"C": [1.33, 1.44], "F": [1.39]}, "height_over_the_clean_face's_outermost_heavy_atom_ang": 1.6, "binding_energy_eV": {"r²SCAN": 291.78, "HSE06": 291.96, "PBEsol": 291.71}, "shifts": [{"from": "free C4F6's C bonded to 2 C and F", "eV": {"r²SCAN": -2.38, "HSE06": -2.37, "PBEsol": -2.38}, "initial-state_part_in_r²SCAN_eV": -1.04, "final-state_part_in_r²SCAN_eV": -1.34}], "in_r²SCAN": {"bader_charge_without_and_with_the_hole_e": [0.74, -0.59], "species'_gain_of_bader_electrons_with_the_hole": 0.21, "correction_for_the_hole's_images_already_included_eV": 2.76}}, {"line": "C 1s", "atom": "C7", "which_is": "C in C4F6, bonded to 2 F and C", "atoms_like_it_with_itself": 1, "bond_lengths_ang": {"F": [1.31, 1.31], "C": [1.33]}, "height_over_the_clean_face's_outermost_heavy_atom_ang": 2.8, "binding_energy_eV": {"r²SCAN": 294.2, "HSE06": 294.39, "PBEsol": 294.05}, "shifts": [{"from": "free C4F6's C bonded to 2 F and C", "eV": {"r²SCAN": -1.89, "HSE06": -1.88, "PBEsol": -1.91}, "initial-state_part_in_r²SCAN_eV": -0.75, "final-state_part_in_r²SCAN_eV": -1.14}], "in_r²SCAN": {"bader_charge_without_and_with_the_hole_e": [1.06, 0.27], "species'_gain_of_bader_electrons_with_the_hole": 0.21, "correction_for_the_hole's_images_already_included_eV": 2.76}}, {"line": "Zr 3d5/2", "atom": "Zr8", "which_is": "surface Zr bonded to 6 O, and to C of the species", "atoms_like_it_with_itself": 1, "bond_lengths_ang": {"O": [1.98, 2.07, 2.1, 2.1, 2.26, 2.71], "species C": [2.42]}, "height_over_the_clean_face's_outermost_heavy_atom_ang": -1.6, "binding_energy_eV": {"r²SCAN": 185.64, "HSE06": 185.65, "PBEsol": 185.35}, "shifts": [{"from": "the substrate's own line", "eV": {"r²SCAN": -0.46, "HSE06": -0.47, "PBEsol": -0.43}, "initial-state_part_in_r²SCAN_eV": -0.49, "final-state_part_in_r²SCAN_eV": 0.03}], "in_r²SCAN": {"bader_charge_without_and_with_the_hole_e": [2.58, 2.61], "correction_for_the_hole's_images_already_included_eV": 2.31}}, {"line": "O 1s", "atom": "O9", "which_is": "surface O bonded to 3 Zr, and to C of the species", "atoms_like_it_with_itself": 1, "bond_lengths_ang": {"Zr": [2.22, 2.63, 2.71], "species C": [1.34]}, "height_over_the_clean_face's_outermost_heavy_atom_ang": -0.6, "binding_energy_eV": {"r²SCAN": 536.82, "HSE06": 536.84, "PBEsol": 536.85}, "shifts": [{"from": "the substrate's own line", "eV": {"r²SCAN": 2.16, "HSE06": 2.21, "PBEsol": 2.02}, "initial-state_part_in_r²SCAN_eV": 1.24, "final-state_part_in_r²SCAN_eV": 0.92}], "in_r²SCAN": {"bader_charge_without_and_with_the_hole_e": [-1.32, -0.77], "correction_for_the_hole's_images_already_included_eV": 2.42}}, {"line": "Zr 3d5/2", "atom": "Zr10", "which_is": "surface Zr bonded to 7 O, and to F of the species", "atoms_like_it_with_itself": 1, "bond_lengths_ang": {"O": "2.05 to 2.63", "species F": [2.39]}, "height_over_the_clean_face's_outermost_heavy_atom_ang": -1.2, "binding_energy_eV": {"r²SCAN": 186.69, "HSE06": 186.75, "PBEsol": 186.33}, "shifts": [{"from": "the substrate's own line", "eV": {"r²SCAN": 0.59, "HSE06": 0.63, "PBEsol": 0.55}, "initial-state_part_in_r²SCAN_eV": 0.47, "final-state_part_in_r²SCAN_eV": 0.12}], "in_r²SCAN": {"bader_charge_without_and_with_the_hole_e": [2.69, 2.73], "correction_for_the_hole's_images_already_included_eV": 2.27}}], "agreement_of_the_functionals": {"shifts_whose_sign_they_agree_on": 10, "shifts_whose_sign_they_disagree_on": 0, "their_mean_span": "0.08 eV, or 4% of the shifts' mean size"}, "clean_face's_top_atoms'_binding_energies_in_r²SCAN_eV": ["O bonded to H and 2 Zr, 0.0 Å deep: 535.68", "O bonded to H and 2 Zr, 0.3 Å deep: 536.22", "Zr bonded to 7 O, 1.2 Å deep: 186.55", "O bonded to 3 Zr, 1.2 Å deep: 534.07", "Zr bonded to 6 O, 1.7 Å deep: 185.88", "O bonded to 4 Zr, 2.6 Å deep: 534.58", "Zr bonded to 7 O, 2.0 Å deep: 186.24", "O bonded to 3 Zr, 1.8 Å deep: 534.34", "O bonded to 3 Zr, 2.8 Å deep: 534.17"], "structure": {"about": "In Å, with z along the outward normal. The atoms with lines are numbered, and the rest of the species and the slab's nearest atoms follow.", "cell_ang": [[11.97, 0.0, 0.0], [-4.981, 11.115, 0.0], [0.0, 0.0, 24.0]], "atoms": ["F1 0.00 0.00 0.00", "C2 0.98 1.03 -0.34", "C3 0.32 2.38 -0.19", "F4 -1.94 3.16 0.10", "F5 -0.15 1.38 2.57", "C6 -0.85 2.49 0.65", "C7 -1.06 2.04 1.88", "Zr8 -0.21 2.74 -2.52", "O9 1.37 0.74 -1.59", "Zr10 -0.54 -1.00 -2.11", "F 1.99 0.78 0.54", "F 1.37 3.28 0.27", "F -2.17 2.17 2.56", "H 1.64 4.89 -0.64", "O -0.61 4.65 -2.25", "O -1.31 -2.90 -2.10", "O 0.65 -1.48 -3.72", "O -0.19 2.22 -4.52", "O 1.84 3.14 -2.71", "O -1.31 1.01 -2.06", "H -3.77 2.42 -0.65", "O -2.12 -0.82 -3.58", "Zr 3.17 1.44 -2.68", "O 1.27 -2.00 -1.22", "O -2.31 3.10 -3.25", "H 3.55 3.13 -0.46", "O -2.55 -1.23 -0.97", "H 1.71 -1.54 -0.51", "O 1.88 5.60 -1.25", "O 3.33 -0.59 -3.28", "H -3.02 -0.50 -0.54", "O -4.31 1.88 -1.24", "O 4.03 2.46 -0.96", "Zr -3.38 -2.32 -2.67", "O -1.82 6.24 -0.99", "Zr -1.97 3.18 -5.37", "Zr -3.20 1.07 -2.97"]}, "run_times": ["the ground state of a slab in VASP, in PBEsol and then r²SCAN and then HSE06, with its answer to a field (136 atoms): 3,629 s on 16 vCPUs (AMD EPYC).", "a core hole of a slab in VASP, in PBEsol and then r²SCAN and then HSE06, 10 runs (136 atoms): 2,113 to 2,815 s each on 16 vCPUs (AMD EPYC, Intel Xeon)."]}